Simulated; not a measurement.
{"formula": "Hf2ZrTaCo8", "space_group": "R3m", "property": "electric field gradients and quadrupole couplings", "method": {"name": "r²SCAN", "program": "dft", "known_error": "In our tests on 74 crystals, none a known magnet or with a U, 83 quadrupole couplings lay typically 10% from the measured ones, but small ones can be far off, and in four salts with nearly degenerate d orbitals Fe's Mössbauer splittings were mostly 1.6 to 3 times too large."}, "notes": ["The gradients are for atoms at rest. Vzz is the tensor's principal value of largest size. A coupling is the size of eQVzz/h, for the isotope's tabulated quadrupole moment Q (Stone, IAEA, INDC(NDS)-0833, 2021). A site's number counts its element's sites in the structure's order.", "Spin–orbit coupling is left out, which can move the gradients at and beside Hf and Ta. In our tests it moved some heavy elements' by next to nothing, and Bi's in Bi₂Se₃ by over half.", "The gradients are those of the magnetic state, whose order, uneven filling of the orbitals or slight distortion can give a site a gradient or an asymmetry that the structure's symmetry forbids. Where it makes a site's atoms differ, the largest is given. An NQR line leaves out the hyperfine field of that order, which would split it.", "The remaining notes are on the crystal's structure and ground state.", "r²SCAN puts the magnetic metals Cr, Fe and Co too low in energy beside many of their compounds, so one that has been made can seem unstable, most of all where that element is among its competing phases.", "r²SCAN can give a metal moments that are too large, or that the real one lacks, and can choose the wrong order."], "caution": "Some of these results are doubtful; see the notes after them.", "values": {"sites": {"Hf1": {"Vzz_1e21_V_per_m2": -1.69, "asymmetry": 0.0, "isotope": "177Hf", "quadrupole_coupling_size_MHz": 137, "highest_NQR_line_MHz": 29.4}, "Hf2": {"Vzz_1e21_V_per_m2": 1.4, "asymmetry": 0.0, "isotope": "177Hf", "quadrupole_coupling_size_MHz": 114, "highest_NQR_line_MHz": 24.4}, "Zr": {"Vzz_1e21_V_per_m2": 1.63, "asymmetry": 0.0, "isotope": "91Zr", "quadrupole_coupling_size_MHz": 6.92, "highest_NQR_line_MHz": 2.08}, "Ta": {"Vzz_1e21_V_per_m2": -0.78, "asymmetry": 0.0, "isotope": "181Ta", "quadrupole_coupling_size_MHz": 59.7, "highest_NQR_line_MHz": 12.8}, "Co1": {"Vzz_1e21_V_per_m2": -3.43, "asymmetry": 0.0, "Vzz_axis": "along c", "isotope": "59Co", "quadrupole_coupling_size_MHz": 34.9, "highest_NQR_line_MHz": 7.47}, "Co2": {"Vzz_1e21_V_per_m2": -4.23, "asymmetry": 0.0, "Vzz_axis": "along c", "isotope": "59Co", "quadrupole_coupling_size_MHz": 43.0, "highest_NQR_line_MHz": 9.21}, "Co3": {"Vzz_1e21_V_per_m2": -3.94, "asymmetry": 0.04, "Vzz_axis": "at 35° to its shortest bond (to Co)", "isotope": "59Co", "quadrupole_coupling_size_MHz": 40.0, "highest_NQR_line_MHz": 8.57}, "Co4": {"Vzz_1e21_V_per_m2": -3.79, "asymmetry": 0.06, "Vzz_axis": "at 37° to its shortest bond (to Co)", "isotope": "59Co", "quadrupole_coupling_size_MHz": 38.5, "highest_NQR_line_MHz": 8.25}}}, "structure": {"cell": {"a": 4.859, "c": 23.76}, "sites": [["Hf", "3a", 0, 0, 0], ["Hf", "3a", 0, 0, 0.377], ["Zr", "3a", 0, 0, 0.5036], ["Ta", "3a", 0, 0, 0.8754], ["Co", "3a", 0, 0, 0.1897], ["Co", "3a", 0, 0, 0.6894], ["Co", "9b", 0.1664, 0.8336, 0.773], ["Co", "9b", 0.1667, 0.8333, 0.2725]], "relaxed_in": "r²SCAN", "starting_structure": "a calculated one, made by putting other elements into a structure from the Materials Project or the Crystallography Open Database and relaxing it with the learned potential PET-OMat"}, "ground_state": {"method": "r²SCAN", "program": "dft", "energy_above_hull_meV_per_atom": 63, "magnetic_order": "ferromagnetic"}, "notes_on_the_results": {"notes": ["By Löwdin's projections, Co2's d orbitals hold 7.78 electrons, and dxy + dx²−y² − (dxz + dyz)/2 − dz² is 0.00, with z along the axis of Vzz; Co3's d orbitals hold 7.78 electrons, and dxy + dx²−y² − (dxz + dyz)/2 − dz² is 0.00, with z along the axis of Vzz; Co4's d orbitals hold 7.77 electrons, and dxy + dx²−y² − (dxz + dyz)/2 − dz² is −0.01, with z along the axis of Vzz. These counts move charge from anions to cations, so they compare only between sites with like neighbours, and to about 0.03 electron. A positive imbalance makes Vzz more positive, but uneven p orbitals, which aren't counted, often outweigh it.", "At Hf1, Hf2, Zr and Ta, a coarser mesh of k-points may change the gradient by up to a quarter, or by 0.04 × 10²¹ V/m² where it is small."]}, "run_times": {"this_property": ["r²SCAN single point with electric field gradients, 2 runs (12 atoms, spin-polarised): 72 s (500 k-points) and 2.6 min (1,323 k-points) on 16 vCPUs (AMD EPYC).", "r²SCAN single point (12 atoms, 784 k-points, spin-polarised): 1.8 min on 16 vCPUs (AMD EPYC).", "Together these used 90 vCPU-minutes."]}}